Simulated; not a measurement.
{"formula": "Ba4ErRu3O12", "space_group": "Cm", "property": "surface energy and band edges", "of": {"face": "(1 1 -1)", "terminations": ["BaO3, with Ru at 0.35 Å beneath it as cut", "BaO, with BaO at 0.61 Å beneath it as cut"]}, "method": {"name": "r²SCAN on a slab", "program": "our DFT code", "known_error": "Magnets with a gap are untested, and on ten faces of other crystals ionisation energies were on average 0.8 eV too low in r²SCAN and 0.4 eV off in HSE06, and up to 1.7 and 1.1 too low."}, "notes": ["The slab was started in the crystal's magnetic order, and no other was tried at the face.", "The moments are sizes, for each element's outermost atoms, however deep those lie. Each is within a sphere whose radius is about 0.4 of its atom's shortest bond, so a change in that bond at the face changes the value by that alone.", "The cut breaks 26.6 Ba–O (2.76 to 3.21 Å), 1.7 Er–O (2.19 Å) and 1.7 Ru–O (1.92 Å) bonds per nm², for the two new faces together.", "The slab's two sides differ, so its energy and stress are their means, and any pair of numbers is in the order of the terminations.", "The slab's atoms weren't shaken in DFT, so any distortion that orders the orbitals at the face may have been missed. In our tests with a U on six faces whose ions have a choice of orbitals, shaking lowered two surface energies, by 12 and 23%.", "The band edges leave out the 4f levels of Er, which may really lie in the gap and set the ionisation energy or the affinity.", "The slab is bare and stoichiometric. A learned potential (PET-OMat) chose its cut and starting positions, from which r²SCAN relaxed it, with its middle held. A reconstruction may have been missed.", "The remaining notes are on the crystal's structure and ground state.", "The crystal's structure is within 0.1 Å of space group C2/m.", "Er is calculated as trivalent, with its 4f electrons held in the core, so their moment and levels are left out. Its PAW file is pslibrary's, regenerated with an added f projector that was set by agreement with VASP.", "r²SCAN can choose the wrong magnetic order, or give one to a crystal that really has none."], "caution": "Some of these results are doubtful; see the notes after them.", "values": {"mean_surface_energy_J_per_m2": 0.99, "ionisation_energy_eV": [3.81, 2.68], "electron_affinity_eV": [3.43, 2.29], "mean_tensile_surface_stress_averaged_over_directions_N_per_m": 0.0, "outer_atoms_move_out_from_slab_middle_A": [{"Ba": -0.24, "O": {"least": -0.24, "greatest": -0.1}}, {"O": -0.04, "Ba": -0.22}], "moment_within_spheres_of_topmost_atoms_μB": [{"Ru": 0.48}, {"Ru": 1.25}], "their_moment_within_spheres_in_the_crystal_μB": [{"Ru": 1.25}, {"Ru": 1.29}]}, "structure": {"cell": {"a": 10.201, "b": 5.865, "c": 10.196, "beta": 108.93}, "sites": [["Ba", "2a", 0, 0, 0], ["Ba", "2a", 0.1566, 0, 0.4639], ["Ba", "2a", 0.414, 0, 0.2439], ["Ba", "2a", 0.5737, 0, 0.7112], ["Er", "2a", 0.2865, 0, 0.8553], ["Ru", "2a", 0.6971, 0, 0.0945], ["Ru", "2a", 0.7857, 0, 0.3538], ["Ru", "2a", 0.876, 0, 0.6158], ["O", "2a", 0.0717, 0, 0.7168], ["O", "2a", 0.5009, 0, 0.9944], ["O", "2a", 0.6767, 0, 0.4904], ["O", "2a", 0.8966, 0, 0.2194], ["O", "4b", 0.1664, 0.2639, 0.2295], ["O", "4b", 0.2341, 0.2632, 0.9808], ["O", "4b", 0.339, 0.263, 0.7287], ["O", "4b", 0.4078, 0.2695, 0.4801]], "relaxed_in": "r²SCAN", "starting_structure": "a calculated one from the Materials Project", "slab": {"atoms": 200, "thickness_A": 23.9, "surface_cell": {"a": 11.77, "b": 11.76, "gamma": 60.5}}}, "ground_state": {"method": "r²SCAN", "program": "our DFT code", "energy_above_hull_meV_per_atom": 5, "magnetic_order_without_4f_moments": "antiferromagnetic", "kind_of_order_is_decided_in_this_method": false}, "notes_on_the_results": {"notes": ["A calculation of the band edges in HSE06 failed.", "Another cut of this face gives 1.08 J/m².", "Another cut of this face, which the learned potential puts about as low or lower, wasn't calculated to the end or failed a check.", "The remaining notes are on the crystal's structure and ground state.", "The crystal's relaxation began in space group R-3m with 20 atoms in the primitive cell, and didn't keep that symmetry.", "The magnetic order is undecided, since the states that were compared may fill their orbitals differently.", "Without a U, the gap in r²SCAN of a compound with moments on an open d shell can be several times too narrow.", "The ground state leaves out spin–orbit coupling, which is strong on Ru, and can change or remove the moments, and with them the order and any gap."]}, "run_times": {"this_property": ["The learned potential PET-OMat, first guess at the structure, which DFT may not use (40 atoms): 19 s on 4 vCPUs (AMD EPYC).", "The learned potential PET-OMat, screening and relaxations of candidate slabs, 5 runs: from 8 s (at most 96 atoms) to 11 min (at most 200 atoms, 10 faces) on 16 vCPUs (Intel Xeon), summing to 20 min.", "Our DFT code, r²SCAN single point, 21 runs (spin-polarised): from 71 s (40 atoms, 54 k-points) to 32 min (200 atoms, 9 k-points, cell with vacuum) on 16 vCPUs (Intel Xeon), summing to 4.1 h.", "Our DFT code, r²SCAN relaxation in a fixed cell, 10 runs (spin-polarised, cell with vacuum): from 7.5 min (120 atoms, 9 k-points, 8 steps) to 30 min (160 atoms, 4 k-points, 15 steps) on 16 vCPUs, summing to 2.8 h.", "Our DFT code, r²SCAN relaxation in a fixed cell, 2 runs (240 atoms, 4 k-points, spin-polarised, cell with vacuum, 8 steps): 15 to 21 min each on 32 vCPUs (Intel Xeon).", "Our DFT code, r²SCAN single point with band energies, 6 runs (spin-polarised): from 35 s (40 atoms, 12 k-points, bands at 1 k-point) to 65 min (200 atoms, 9 k-points, bands at 14 k-points, cell with vacuum) on 16 vCPUs (Intel Xeon), summing to 2.3 h.", "Our DFT code, r²SCAN single point with band energies, 2 runs (240 atoms, 6 k-points, bands at 14 k-points, spin-polarised, cell with vacuum): 28 to 39 min each on 32 vCPUs (Intel Xeon).", "Our DFT code, HSE06 single point with band energies (40 atoms, 12 k-points, bands at 1 k-point, spin-polarised): 12 min on 32 vCPUs (Intel Xeon).", "Our DFT code, HSE06 single point, with its SCF unconverged, 2 runs (120 atoms, 4 k-points, spin-polarised, cell with vacuum): 63 to 70 min each on 32 vCPUs (Intel Xeon).", "Our DFT code, HSE06 single point, out of memory, 2 runs (120 atoms, 4 k-points, spin-polarised, cell with vacuum): 2.0 to 3.0 min each on 16 vCPUs (Intel Xeon).", "Our DFT code, HSE06 single point, unfinished, 2 runs (80 atoms, 4 k-points, spin-polarised, cell with vacuum): 5.0 h each on 32 vCPUs (Intel Xeon).", "Together these used 607 vCPU-hours.", "These runs were for 7 cuts of its faces together."]}}